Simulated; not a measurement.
{"what": "Modifying a surface, as before an etch: added HF, on bare rutile GeO₂(110)", "coverage": "1 HF molecule in the cell, which is 0.9 per nm², or 1/6 for each (1×1) cell of the unreconstructed face", "series": "The coverage changes, through 1, 2, 3, 4, 6 and 9 in the cell.", "method": "Plane-wave PAW DFT in our DFT code, with a smooth cutoff centred on 570 eV, a Γ-centred 2×2 mesh, a dipole correction, and Gaussian smearing of 0.02 eV, extrapolated to zero. Slabs and gases were relaxed in r²SCAN+rVV10. RPBE, rev-vdW-DF2 and HSE06 are single points on the r²SCAN+rVV10 structures and lattice, and of those only rev-vdW-DF2 has dispersion. The cell keeps the untreated lattice, so a modified layer can be strained. Energies have no zero-point, thermal or spin–orbit terms, and none is a barrier. Each slab's energy had a search for lower electronic states, spin-polarised ones included (a lighter one in HSE06). Each gas is the lowest of a few shapes, in each functional's own lowest spin, which needn't be the measured ground state.", "starting_surface": "Ge₄₈O₉₆, over 107.1 Å². The slab was cut from the bulk crystal, with 4 trilayers, of which the lowest 2 are held. Its back is bare and relaxed. Binding on this face changes with the number of layers. On the bare slab, split water is bound about 0.1 eV (7%) more weakly than with five or six.", "search": "Basin hopping with short anneals, on the learned potentials PET-MAD-XS and PET-MAD-S (1.6), which have no spin, tried 4,238 structures, with the added atoms on the surface, in its bonds and beneath it. The lowest structures with other added elements were also tried here, first on a learned potential. The surface's own atoms could move, but none was added or lost. A structure didn't count if a molecule had come off (but for a hydride that hydrogen bonds hold), if two like added atoms had bonded, if one lay among the held atoms, or if it stood over 6 Å above the starting top. DFT calculated 4 of them and relaxed 4, with PET-MAD-S choosing the optimiser's steps. The lowest in this cell needn't be the real surface's form, nor one that it can reach.", "known_errors": "This surface's values haven't been checked against measurements. On elemental metals, r²SCAN+rVV10 overbound 14 measured adatoms by a mean 12% of their bonds (0.41 eV), and RPBE erred by 5%. Against nine measured enthalpies of reactions among main-group gases, the bare electronic energies were off by a mean 2% (0.16 eV) in r²SCAN+rVV10, 8% in RPBE, 5% in rev-vdW-DF2 and 2% in HSE06. Against four of tungsten's fluorides, which also lack spin–orbit coupling, r²SCAN+rVV10 overbound by a mean 7% (0.9 eV). Removal energies haven't been checked against measurements, and aren't etch rates. They can jump by several eV between coverages, with how well the hole heals. Of about 1,600 whose remaining atoms another calculation also reached, a fifth were over 10% lower with the rest in its lowest known form. RPBE's removal energies can be far below the others'. In one test each on Si, TiN and HfO₂, relaxing the slabs in RPBE at its own volume raised them by 1, 5 and 19% (up to 0.65 eV), which closed under a fifth of that difference. A second search, twice as hard and from another seed, ended over 0.05 eV a cell above or below the first in 3 of 78 plain overlayers, and in 33 of 76 rebuilt layers. Those 33 differed by a median 3% of the mean reaction energy (0.04 eV), and four by over 10%. On the same structures and one k-point, VASP differed from our DFT code by a mean 0.7% in both 173 reaction energies (0.01 eV) and 100 removal energies (0.03 eV).", "lowest_structure_in_r²SCAN+rVV10": "The added atoms lie on the surface, and break none of its back bonds. Still whole: 0 of the 1 HF.", "reaction_energies_eV (negative is downhill)": [{"reaction": "HF(g) → HF(surface, split or whole)", "mean_from_the_starting_surface": {"r²SCAN+rVV10": -1.94, "RPBE": -1.09, "rev-vdW-DF2": -1.6, "HSE06": -1.63}, "methods_on_its_sign": "they agree"}], "the_modified_layer": {"about": "All in r²SCAN+rVV10, as means over each group. For the surface's own atoms, two numbers are the values before and after the modification. Bonds are judged by distance. A back bond joins two of the starting surface's atoms, other than H and terminal groups, and counts as broken once it's 25% longer or another atom has gone into it. ICOHP (more negative for a stronger covalent bond, and not a bond energy) and the bond order ICOBI come from our DFT code's own, still provisional projection, and compare only between bonds of the same elements. Bader's charges are left out where their basins are in doubt. Löwdin's depend on the projection, and show only trends.", "added_atoms": [{"atoms": "1 F, bonded to 1 Ge", "height_over_those_Å": 1.75, "Bader_charge_e": -0.74, "Löwdin_charge_e": -0.5, "F–Ge": {"length_Å": 1.767, "ICOHP_eV": -6.88, "ICOBI": 0.57}}, {"atoms": "1 H, bonded to 1 O", "height_over_those_Å": 0.58, "Bader_charge_e": 0.65, "Löwdin_charge_e": 0.44, "H–O": {"length_Å": 0.977, "ICOHP_eV": -9.12, "ICOBI": 0.75}}], "lowest_and_highest_added_atom_over_the_starting_top_Å": [0.54, 0.59], "mean_distance_to_the_nearest_like_added_atom_Å": {"F": 10.62, "H": 10.62}, "the_surface's_atoms": [{"atoms": "1 Ge, bonded to 1 F of the added atoms", "rise_Å": 0.25, "Bader_charge_e": [2.52, 2.62], "change_of_Löwdin_charge_e": 0.03, "back_bonds_an_atom": {"before": 5.0, "kept": 5.0}, "kept_back_bonds": {"to": "O", "length_Å": [1.852, 1.912], "ICOHP_eV": [-6.25, -5.41], "ICOBI": [0.613, 0.505]}}, {"atoms": "1 O, bonded to 1 H of the added atoms", "rise_Å": 0.01, "Bader_charge_e": [-1.23, -1.25], "change_of_Löwdin_charge_e": 0.09, "back_bonds_an_atom": {"before": 2.0, "kept": 2.0}, "kept_back_bonds": {"to": "Ge", "length_Å": [1.787, 1.935], "ICOHP_eV": [-7.64, -5.12], "ICOBI": [0.73, 0.486]}}], "broken_back_bonds_in_the_cell": 0}, "levels_eV": {"about": "The edges are the highest filled and lowest empty levels on the mesh, from the vacuum over the top face. The whole slab's are often states of its untreated back, so the upper half's take only levels with a third or more of their weight above about the starting slab's middle, and can jump by 1 eV or more as a level crosses that share. They are a thin slab's, which may be surface states, and aren't the bulk's ionisation energy or electron affinity.", "edges": {"r²SCAN+rVV10": {"before": {"whole_slab": [-8.27, -5.98], "upper_half": [-8.28, -5.98]}, "after": {"whole_slab": [-8.17, -5.83], "upper_half": [-8.22, -5.84]}}, "HSE06": {"before": {"whole_slab": [-9.12, -5.65], "upper_half": [-9.13, -5.65]}, "after": {"whole_slab": [-9.02, -5.5], "upper_half": [-9.08, -5.5]}}}, "rise_of_the_vacuum_level_over_the_held_atoms'_potential": {"r²SCAN+rVV10": -0.1, "RPBE": -0.08, "rev-vdW-DF2": -0.09, "HSE06": -0.09}}, "other_structures": {"others_that_r²SCAN+rVV10_relaxed_to_within_0.01_to_0.2_eV_a_cell": 0, "some_with_other_sites_or_bonds (which needn't be the next lowest)": [{"r²SCAN+rVV10_energy_above_this_one_eV_a_cell": 1.37, "added_atoms": "1 F bonded to 1 Ge; 1 H bonded to 1 O. Broken bonds of the surface's own: 1."}]}, "structure": {"about": "Relaxed in r²SCAN+rVV10, in Cartesian Å, and without its 102 deepest atoms.", "cell": [[10.619, 0.0, 0.0], [3.333, 10.083, 0.0], [0.0, 0.0, 31.0]], "added": ["H 7.46 4.36 14.52", "F 8.64 2.73 14.47"], "others": ["O 2.32 1.67 13.94", "O 11.64 8.41 13.94", "O 7.00 5.00 13.94", "O 10.60 0.03 13.92", "O 4.65 3.37 13.90", "O 9.29 6.72 13.90", "Ge 3.46 2.51 12.87", "Ge 10.48 7.59 12.87", "Ge 1.14 0.87 12.86", "Ge 12.77 9.28 12.86", "O 3.32 7.65 12.78", "O 5.64 9.33 12.78", "O 4.70 5.78 12.78", "O 6.99 7.44 12.78", "O 9.30 9.15 12.77", "O 2.34 4.12 12.77", "O 11.61 5.99 12.75", "O 4.61 0.94 12.75", "O 10.66 2.47 12.73", "O 8.26 0.73 12.73", "Ge 5.75 4.15 12.73", "Ge 8.21 5.92 12.73", "Ge 8.78 2.54 12.72", "O 9.29 4.38 12.62", "O 6.88 2.63 12.62", "Ge 5.15 7.57 12.46", "Ge 2.83 5.88 12.46", "Ge 7.47 9.24 12.46", "Ge 11.12 4.22 12.44", "Ge 6.45 0.85 12.44", "O 6.94 5.08 11.52", "O 3.34 10.08 11.49", "O 2.32 1.68 11.49", "O 11.62 8.40 11.49", "O 4.59 3.38 11.45", "O 9.30 6.78 11.45", "O 8.80 2.51 10.74", "O 5.15 7.56 10.67", "O 2.83 5.88 10.67", "O 7.48 9.24 10.67", "O 11.14 4.21 10.65", "O 6.45 0.82 10.65"]}, "beyond_DFT": {"method": "The RPA is exact exchange and the random-phase approximation's correlation on PBEsol's orbitals, in our DFT code, as single points without spin on the r²SCAN+rVV10 structures, and rSE adds renormalised single excitations. The slabs have one shifted k-point, or 2×2 where that needed a large correction, and 10 Å or more of vacuum, and the response a cutoff of 200 eV, with our DFT code's own corrections for the mesh and that cutoff. A 2×2 mesh moved three such energies by at most 2%, and six with large corrections by 1 to 22% (about 0.02 eV at most). 400 eV moved three on Si(100) by about 1%. These values haven't been checked against measurements.", "k_mesh": "1×1", "reaction": "HF(g) → HF(surface, split or whole)", "mean_from_the_starting_surface_eV": {"RPA": -1.72, "RPA+rSE": -1.75}}, "run_times": ["r²SCAN+rVV10 relaxation of the starting surface in our DFT code, with other functionals' single points (144 atoms): 1,311 s on 16 vCPUs (Intel Xeon).", "r²SCAN+rVV10 relaxations of a gas in our DFT code, with other functionals' single points (2 atoms): 1,851 s on 8 vCPUs (AMD EPYC).", "relaxations with the treatment undone, on the learned potential PET-MAD-S (1.6): 44 s on 16 vCPUs (Intel Xeon 6975P-C).", "HSE06 single points in our DFT code, from r²SCAN+rVV10's states, 2 runs (144 to 146 atoms): 50 to 51 s each on one H100.", "basin hopping on the learned potentials PET-MAD-XS and PET-MAD-S (1.6), 2 runs (146 atoms): 1,542 to 1,608 s each on 16 vCPUs (AMD EPYC).", "r²SCAN+rVV10 relaxations of a coverage's candidates in our DFT code, with other functionals' single points (146 atoms): 1,500 s on 16 vCPUs (AMD EPYC).", "relaxations with a learned potential, and not DFT (146 atoms): 1 s on one shared H100.", "a look for atoms to remove, on the learned potential PET-MAD-S (1.6): 1 s on 16 vCPUs (Intel Xeon 6975P-C).", "the RPA on PBEsol's orbitals, in our DFT code, 2 runs (144 to 146 atoms): 55 s each on one H100.", "the RPA on PBEsol's orbitals, in our DFT code (2 atoms): 10 s on one H200."]}